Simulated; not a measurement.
{"step": "AlI3* → AlI2* + I*", "covered_by": "F*, 10 in the cell, or 9.8 a nm²", "face": "IrAl(110)", "about": "Part of a network of reactions for the thermal atomic layer deposition of IrAl on itself. The slab was cut from the crystal at rev-vdW-DF2's lattice (a = 3.006 Å), and is 6.5 Å thick, with its lowest 50% of atoms held and Al and Ir outermost. In rev-vdW-DF2 it had the lowest surface energy, by only 1 to 3%, of 8 endings of 5 low-index faces that aren't polar, each in its smallest cell, at chemical potentials midway between those of the film's equilibria with its two neighbouring solids. In rev-vdW-DF2's tests of this slab with Cl, CO and an adatom, a finer k-mesh than the energies' moved an energy of adsorption by up to 0.04 eV (2.2%), a wider cell (where the site was the same) by 0.02 eV (1.0%), and more held layers by 0.08 eV (4.1%), where the percentages are of those energies' mean size.", "method": "Plane-wave PAW DFT in our DFT code. rev-vdW-DF2 made the structures and vibrations, from starts that learned potentials proposed, and r²SCAN+rVV10, optB88-vdW and RPBE are single points on those structures. optB88-vdW is close kin to rev-vdW-DF2, so their agreement shows little. RPBE has no dispersion, so it binds large fragments too weakly, to the slab and to each other. A star marks what is adsorbed. Energies are electronic, with no zero-point energy unless they say so. PET-MAD ran with D3 dispersion. The slab is Al32Ir32, with its lowest 32 atoms held, in a cell of 1.02 nm² by 25 Å, with a dipole correction. Its k-mesh is 2×2 shifted for structures and 3×3 for energies, which are extrapolated from a Gaussian smearing of 0.2 eV. Each energy had a search for lower electronic states. rev-vdW-DF2's also tested for a magnet, and the other methods have spin only where it found one. In a bond or a structure the slab's atoms are marked (s) and the layer's (l), and z is from the slab's highest atom under the layer alone. Atoms count as bonded within 1.22 times the sum of their covalent radii plus 0.1 Å, and hollows of different stacking aren't told apart. Wavenumbers are with the slab held still, so by the reduced mass the stretch of a bond to one of its atoms is too low, by up to about half where that atom is much the lighter. The layer is held still too, so the stretch of a heavy atom's bond to one of its light atoms can be several times too low. The layer's copies are spectators, and whatever the equation names is added to them. Every structure has that same count, which stay whole on the slab but are arranged anew, and its energy is taken against the layer alone, as its own search arranged it, which needn't be the lowest way. What is added can squeeze the spectators into the rest of a small cell, which can cost more than on a wide face at this coverage. Only a metal atom that is added, bare or in a complex, may bond to spectators, and not if one of its ligands is their like. Any other bond to one counts as another species, and so as another step. Whether such a layer would form, or last at a process's temperature, isn't tested here. Each reactant and product is at its lowest found, in a cell of its own with the whole layer. But AlI3* was sought by landing the free molecule, so a lower form may lie behind a barrier. A path may pass through such a form, and the values still count from the given one.", "the_layer_alone_in_rev-vdW-DF2": {"copies_by_their_bonds": {"F to 1 Al": 4, "F to 2 Al and 1 Ir": 2, "F to 1 Al and 1 Ir": 2, "F to 2 Al": 2}, "it_rebuilds_the_face": "It moves atoms of the slab by up to about 1.5 Å."}, "search": "The learned potential PET-MAD began 18 scans and 40 guesses with the bonds half made, tried tops in 64 further arrangements of the spectators, and refined the lowest. DFT tried 3 of its lowest paths, and a lower one may exist. Moves between sites, of the spectators too, are taken to be faster than the step.", "known_errors": ["Against 15 barriers of small molecules on Ru, Rh, Ir and NiAl, derived from measurements (three are those of functionals that match molecular beams, one of them RPBE), the mean absolute error was 0.41 eV (46% of the mean size) in rev-vdW-DF2, 0.50 (55%) in r²SCAN+rVV10, 0.35 (39%) in optB88-vdW and 0.16 (18%) in RPBE. On average rev-vdW-DF2 put the 7 from the gas 0.56 eV (77%) too low, the 5 splittings on the surface 0.29 eV (31%) too low and the 3 recombinations 0.28 eV (22%) too high. In rev-vdW-DF2, 29 differences between them of over 0.2 eV (0.87 on average) were 58% off, and 86% had the right sign. So rev-vdW-DF2 missed our pass mark (0.2 eV and 25%, with differences under 50% off and 85% right in sign). RPBE met it. Trends between faces are barely tested. No measured case had a halogen, a precursor or a large ligand, or was on Mo or a silicide.", "In all 26 whole reactions that were checked against tabulated enthalpies (of metal halides, carbonyls and RuO₄), all four methods put the way from the gaseous precursor to the film too far uphill, by a mean 1.6 to 1.9 eV a molecule (47% to 57% of the mean size). Their spread doesn't show this error, and how it's shared among the steps is unknown.", "That check is of clean faces. Among spectators only two values were checked, water's binding among O on Ru and CO's barrier to burning among O on Rh (with 0.44 of a layer, against the measured 0.5), and the mean absolute error was 0.18 eV (20% of the mean size) in rev-vdW-DF2, 0.33 (37%) in r²SCAN+rVV10, 0.18 (21%) in optB88-vdW and 0.27 (30%) in RPBE. These are too few for a pass.", "A lower arrangement may exist. A fragment that is no step's reactant has seldom had such a start.", "Of 161 random states and tops on covered faces, a search twice as long from another seed found one lower by over 0.1 eV for 29 (18%), by 1.12 eV at most, and only a higher one for 25. It found one for 1 of the 2 that had none.", "In 14 random cases with no spin in the narrower cells, VASP's r²SCAN+rVV10 gave the saddles' heights over their two ends within 0.008 eV of this program's on average (1.0% of their mean size), and 0.04 eV at worst."], "outcome": "The top is a saddle that was converged on DFT's forces, with a negative curvature along its mode. DFT relaxations from its two sides gave the structures before and after it. Those could stop at 0.05 eV/Å, so either may be a shelf and no true minimum.", "top_above_the_reactants_eV": {"covered": {"rev-vdW-DF2": 0.42, "r²SCAN+rVV10": 0.36, "optB88-vdW": 0.39, "RPBE": 0.26, "range": "0.16 eV, 45% of their mean size (0.06 eV without RPBE)"}}, "top_above_the_free_molecule_eV": {"covered": {"rev-vdW-DF2": -3.02, "r²SCAN+rVV10": -3.61, "optB88-vdW": -2.89, "RPBE": -1.32, "range": "2.29 eV, 85% of their mean size (0.72 eV without RPBE)", "signs": "agree"}, "clean": {"rev-vdW-DF2": -3.23, "r²SCAN+rVV10": -3.59, "optB88-vdW": -3.14, "RPBE": -1.91}}, "rise_of_the_top_from_the_clean_face_eV": {"rev-vdW-DF2": 0.21, "r²SCAN+rVV10": -0.02, "optB88-vdW": 0.25, "RPBE": 0.58, "range": "0.60 eV, 226% of their mean size (0.27 eV without RPBE)", "signs": "too near zero to tell"}, "entrance": "PET-MAD pressed the molecule through the layer onto the slab and lifted it off in several ways, and DFT relaxed only the highest point of the lowest one or two, with the height of its centre held and springs that keep its bonds from stretching far, which can raise it. A point whose layer then moved by over 0.8 Å is passed over, so the easiest way in may be lower. It lay 3.2 Å from the slab, and at -0.66 eV against the free molecule in rev-vdW-DF2. So no clear barrier over the gas was seen, but the potential may hide one further in. The layer moved by up to 0.3 Å in that relaxation, so a point further in may lie higher.", "rates": {"about": "By transition-state theory, at kT/h over the highest in free energy of the top and the two sides, with no tunnelling, diffusion or count of equivalent paths. Where two fragments meet, a constant is per site, and is to be multiplied by both coverages. The adsorbate's atoms vibrate harmonically on a rigid slab, with imaginary modes and those under 50 cm⁻¹ raised to that, which understates the entropy of what is loosely bound. They leave out the layer's own vibrations and the entropy of its arrangements. The products apart have no energy here, so no rise to them is counted.", "°C": [200, 300, 400], "forward": {"rev-vdW-DF2_zero_point_change_to_the_top_eV": 0.01, "rev-vdW-DF2_prefactor_over_the_top_at_300_°C_per_s": "1.2e+12", "log10_rate_constant_per_s": {"rev-vdW-DF2": [7.6, 8.3, 8.9], "r²SCAN+rVV10": [8.2, 8.8, 9.3], "optB88-vdW": [7.9, 8.6, 9.1], "RPBE": [9.2, 9.7, 10.0], "range": [1.6, 1.4, 1.1], "range_without_RPBE": [0.6, 0.5, 0.4]}}, "from_the_gas": {"about": "Of an ideal gas that is trapped at every collision, and then either leaves or takes this step, on 15 sites a nm². It assumes a free way to where the path begins, which may be a ready hole in the layer, so the real chance may be orders of magnitude lower.", "collisions_per_site_and_s_at_10_Pa": [4000.0, 3600.0, 3400.0], "log10_chance_per_collision_if_the_way_in_is_free": {"rev-vdW-DF2": [0.0, 0.0, 0.0], "r²SCAN+rVV10": [0.0, 0.0, 0.0], "optB88-vdW": [0.0, 0.0, 0.0], "RPBE": [0.0, 0.0, 0.0], "range": [0.0, 0.0, 0.0], "range_without_RPBE": [0.0, 0.0, 0.0]}}}, "in_rev-vdW-DF2": {"apart": {"AlI3*": "Al to 2 Al and 2 Ir; I to 2 Al and 2 Ir (×2); Al to a spectator's F (×2)"}, "along_the_path": {"before": {"eV_against_the_top_on_the_structures_mesh": -0.01, "parting_Al1–I4_Å": 2.92, "bonded": "Al to 2 Al and 1 Ir; I to 1 Al and 2 Ir; I to 1 Ir; Al to a spectator's F (×2)"}, "top": {"eV_against_the_top_on_the_structures_mesh": 0.0, "parting_Al1–I4_Å": 3.21, "bonded": "Al to 2 Al and 1 Ir; I to 1 Al and 2 Ir; I to 1 Ir; Al to a spectator's F (×2)"}, "after": {"eV_against_the_top_on_the_structures_mesh": -0.71, "parting_Al1–I4_Å": 4.11, "bonded": "Al to 2 Al and 1 Ir; I to 1 Al and 1 Ir; I to 1 Al and 2 Ir; Al to a spectator's F (×2)"}}, "at_the_top": {"bonds_to_the_slab_Å": {"Al1–Ir(s)": [2.75], "Al1–Al(s)": [2.81, 2.99], "I3–Al(s)": [2.64], "I3–Ir(s)": [2.77, 2.89], "I4–Ir(s)": [2.73]}, "own_bonds_Å": {"Al1–I2": 2.5, "Al1–I3": 2.92, "Al1–I4": 3.21}, "bader_charge_e": 1.25, "bader_charges_e": {"Al1": 2.24, "I2": -0.64, "I3": -0.15, "I4": -0.19}, "work_function_eV": {"the_layer_alone": 6.72, "with_it": 6.14}, "wavenumbers_cm-1": "24 38 51 81 90 95 107 125 128 279 348 443", "to_the_nearest_spectators_Å": ["Al1–F(l) 1.77", "Al1–F(l) 1.82", "I3–F(l) 2.96"], "structure_Å": "Al1 0.00 0.00 1.11; I2 0.36 -0.09 3.58; I3 2.89 0.19 0.73; I4 -0.65 -3.14 1.28; Al(s) -1.52 -0.57 -1.18; Al(s) 0.26 1.92 -1.16; Ir(s) 1.05 -0.53 -1.37; Al(s) 3.84 -0.69 -1.57; Ir(s) 2.83 1.89 -1.45; Ir(s) -0.85 -3.02 -1.44; F(l) -1.70 -0.16 0.67; F(l) 0.04 1.77 0.72; F(l) 5.73 0.77 0.14"}}, "doubts": ["Some of these results are doubtful; see the notes after them."], "notes_on_the_results": {"doubts": ["AlI3*, with the layer, moves an atom of the slab by about 1.55 Å, so it doesn't simply lie on the face as that was cut.", "On PET-MAD 35 of 112 starts of AlI3* broke up, so it may split where it reaches the slab, as most of those starts put it in a ready hole in the layer. Its state is only the lowest that stayed whole.", "In AlI3* one Al–I bond is 3.07 Å, against another's 2.53, so that ligand has nearly left.", "In AlI3* one Al–I bond is 3.06 Å, against another's 2.53, so that ligand has nearly left.", "On a rigid slab the saddle has no imaginary mode, so its lowest one is left out of the rates.", "The top, with the layer, moves an atom of the slab by about 1.87 Å, so it doesn't simply lie on the face as that was cut."]}, "run_times": ["a search for a fragment's layers with the learned potential PET-MAD (84 atoms): 1,885 s on 16 vCPUs (AMD EPYC).", "anneals by molecular dynamics, and relaxations with a learned potential, and not DFT (74 atoms): 93 s on one shared H100.", "relaxations with a learned potential, and not DFT (74 atoms): 2 s on one shared H100.", "rev-vdW-DF2 relaxation of a slab in our DFT code, 5 runs (74 atoms): 43 to 396 s each on 16 vCPUs (AMD EPYC, Intel Xeon).", "rev-vdW-DF2 single point on a slab in our DFT code, with a search for lower electronic states, 4 runs (74 to 78 atoms): 24 to 481 s each on 16 vCPUs (AMD EPYC, Intel Xeon).", "a search for a fragment's poses with the learned potential PET-MAD (68 atoms): 512 s on 16 vCPUs (AMD EPYC).", "a search for a step's saddles with the learned potential PET-MAD, 2 runs (68 to 78 atoms): 450 to 1,577 s each on 16 vCPUs (AMD EPYC, Intel Xeon).", "a search for a fragment's poses among spectators with the learned potential PET-MAD (78 atoms): 888 s on 16 vCPUs (AMD EPYC).", "rev-vdW-DF2 search for a saddle and its ends in our DFT code, with the learned potential PET-MAD choosing the steps (78 atoms): 836 s on 16 vCPUs (AMD EPYC).", "r²SCAN+rVV10 single point on a slab in our DFT code, with a search for lower electronic states, 2 runs (74 to 78 atoms): 118 to 358 s each on 16 vCPUs (AMD EPYC, Intel Xeon).", "optB88-vdW single point on a slab in our DFT code, with a search for lower electronic states, 2 runs (74 to 78 atoms): 34 to 60 s each on 16 vCPUs (AMD EPYC, Intel Xeon).", "RPBE single point on a slab in our DFT code, with a search for lower electronic states, 2 runs (74 to 78 atoms): 26 to 73 s each on 16 vCPUs (AMD EPYC, Intel Xeon).", "rev-vdW-DF2 force constants of an adsorbate by finite differences in our DFT code (78 atoms): 360 s on 16 vCPUs (AMD EPYC)."]}